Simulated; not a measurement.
{"formula": "Ra2EuBiO6", "space_group": "R-3", "property": "magnetic ordering temperature, exchange couplings and magnons", "method": {"name": "r²SCAN+U (U = 5.4 eV on Eu) linear response, with a classical Monte Carlo", "program": "The DFT code and UppASD 6.0.2", "known_error": "Our tests had too few crystals with such spins to give its error."}, "notes": ["These values belong to the calculated collinear order, which may well not be the real one, and another order would have others.", "The spins are turned slightly, with all the electrons free to relax, and the energy is mapped on E = −Σ J e·e over pairs of unit vectors, so a positive J favours parallel spins.", "The response is on a k-mesh of 60 points, with 212 empty bands and a smearing of 0.05 eV.", "The Curie–Weiss temperature is much rougher than an ordering temperature, and can have the wrong sign where couplings compete.", "With the same couplings, quantum spins S would have mean-field and Curie–Weiss temperatures (S + 1)/S times as large as these classical ones.", "The model leaves out the spins' dipolar energy, which matters where they order at a few kelvin.", "With a U the couplings and magnons may still be too strong. Classical spins order too low, which can hide that in the temperature.", "The values leave out spin–orbit coupling.", "The remaining notes are on the crystal's structure and ground state.", "Nearly all the compounds of Ra from which the hull is built are copies of like elements' compounds, so a missing competing phase is likelier than usual.", "r²SCAN puts Eu's filled 4f levels too high, which narrows the gap of a compound of divalent Eu or closes it, and its volume can be 5% too small. It also binds trivalent Eu too weakly, by about 0.6 eV for each Eu atom beyond its usual error, in our test against measurement.", "Beside the open 4f shell of trivalent Ce, Eu or Yb, the gap in r²SCAN usually opens at the 4f levels, and was 4 to 8 times too narrow in our tests on five oxides.", "r²SCAN can choose the wrong magnetic order, or give one to a crystal that really has none."], "caution": "Some of these results are doubtful; see the notes after them.", "structure": {"cell": {"a": 6.193, "c": 15.182}, "sites": [["Ra", "6c", 0, 0, 0.25], ["Eu", "3a", 0, 0, 0], ["Bi", "3b", 0, 0, 0.5], ["O", "18f", 0.0129, 0.4926, 0.2468]], "relaxed_in": "r²SCAN", "starting_structure": "a guess, made by putting other elements into another crystal's structure, with its cell estimated from like compounds, by learned potentials and a fit to DFT's volumes"}, "values": {"neel_temperature_K": null}, "ground_state": {"method": "r²SCAN", "program": "dft", "energy_above_hull_meV_per_atom": 0, "magnetic_order": "antiferromagnetic", "kind_of_order_is_decided_in_this_method": false}, "notes_on_the_results": {"notes": ["None of the figures below is given as a value, since its Eu has the moment of the trivalent ion, whose real orbital moment cancels its spin, so that the real crystal may lack the model's spins on Eu.", "In this calculation it is an insulator. Its spins are Eu 5.99 μB, with what they induce around them.", "The chief couplings in meV, each with the first atom's number of such neighbours and how their spins lie: Eu–Eu −0.06 (12 at 6.19 Å, half opposed).", "All of one atom's couplings add up to: Eu −0.05 meV. In such a sum each counts as positive where it favours this order. The model fades them out between 7 and 14 Å, and each sum is of the faded ones, though the chief couplings are given whole. Couplings that aren't listed change these sums markedly. Pairs that the crystal's symmetry relates have different couplings in this order, which no Heisenberg model on a rigid lattice would give. The couplings are therefore averaged, and then add up to: Eu −0.03 meV. In the model, parallel spins lie 0.34 meV per spin above this order, with the structure held.", "Cooled in UppASD, the model ends in another collinear order, 0.15 meV per spin below this order. In that state the Eu–Eu pairs at 6.19 Å that are parallel in this order have a mean cosine of −0.33, and the Eu–Eu pairs at 6.19 Å that are opposed in this order have a mean cosine of −0.33. That is for the averaged couplings. With those that were calculated, a small turn lowers this order's energy markedly, so a canted state or another order may lie lower.", "In a classical Monte Carlo (UppASD) the cooled state orders at 0.43 K, against 1.0 K in mean field. That state isn't the collinear order that was calculated. Couplings from small turns may not hold so far from the calculated order, so they suggest only that turning some spins would lower it. The Curie–Weiss temperature is −2.8 K for these classical spins.", "In our tests this response put near neighbours' couplings up to about 4 meV too far in favour of the order that it started from. With couplings as weak as these, that can decide whether the order is stable, and raise its temperature and its magnons' energies and speeds.", "The remaining notes are on the crystal's structure and ground state.", "Its Eu has a moment of about 6 μB, which marks it as trivalent, or nearly so. The real trivalent ion has no moment in its ground state, since its orbital moment, which is left out here, cancels its spin. r²SCAN also puts its one empty majority-spin 4f level at or just above the Fermi level, which closes any real gap or makes it far too narrow.", "The magnetic order is undecided, since the lowest states are too close to rank with confidence.", "The gap depends on the order: in r²SCAN and on the same k-points, another state, with a net moment of 6.0 μB per formula unit, has a gap that is 0.14 eV narrower.", "A distortion to a lower symmetry shifts atoms by up to 0.08 Å, which is averaged out in the structure that is given."]}, "run_times": {"this_property": ["r²SCAN+U single point (20 atoms, 60 k-points, spin-polarised, light settings): 75 s on 16 vCPUs (Intel Xeon).", "r²SCAN+U single point with exchange couplings, with its SCF unconverged (20 atoms, 60 k-points, spin-polarised): 4.1 min on 16 vCPUs (Intel Xeon).", "r²SCAN+U single point with exchange couplings (20 atoms, 60 k-points, spin-polarised): 22 min on 16 vCPUs (Intel Xeon).", "UppASD, classical Heisenberg Monte Carlo temperature scan with the model's ground state (2 spins and 78 couplings per cell, supercells of some thousands of spins): 32 s on 16 vCPUs (Intel Xeon).", "Together these used 7.5 vCPU-hours."]}}